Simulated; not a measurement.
{"layers_of": "P", "formula": "P", "series": "Only the coverage changes.", "face": "Rh(111)", "about": "Part of a network of reactions for the thermal atomic layer deposition of Rh on itself. The slab was cut from the crystal at rev-vdW-DF2's lattice (a = 3.811 Å), and is 6.6 Å thick, with its lowest 50% of atoms held. In rev-vdW-DF2's tests of this slab with Cl, CO and an adatom, a finer k-mesh than the energies' moved an energy of adsorption by up to 0.01 eV (0.6%), a wider cell (where the site was the same) by 0.04 eV (2.1%), and more held layers by 0.06 eV (3.0%), where the percentages are of those energies' mean size. The clean slab has no moment in rev-vdW-DF2, but r²SCAN+rVV10 has a magnetic state that is 3 meV an atom lower, which isn't used.", "method": "Plane-wave PAW DFT in our DFT code. rev-vdW-DF2 made the structures and vibrations, from starts that learned potentials proposed, and r²SCAN+rVV10, optB88-vdW and RPBE are single points on those structures. optB88-vdW is close kin to rev-vdW-DF2, so their agreement shows little. RPBE has no dispersion, so it binds large fragments too weakly, to the slab and to each other. A star marks what is adsorbed. Energies are electronic, with no zero-point energy unless they say so. PET-MAD ran with D3 dispersion. The slab is Rh64, with its lowest 32 atoms held, in a cell of 1.01 nm² by 22.5 Å, with a dipole correction. Its k-mesh is 2×2 shifted for structures and 3×3 shifted for energies, which are extrapolated from a Gaussian smearing of 0.2 eV. Each energy had a search for lower electronic states. rev-vdW-DF2's also tested for a magnet, and the other methods have spin only where it found one. Each layer is the lowest that was found with every copy whole and touching the slab, and with no atom of the slab over about 1.8 Å from its site. It has to repeat with the cell, so an order that doesn't fit is missed. Copies may not come within bonding distance, of about 1.25 single bonds, except by metal, Si or B atoms, or as bare P. Nothing here tests a layer against breaking up, or against a compound of the film.", "known_errors": ["Against 9 binding energies of H, O and small molecules on Ru, Rh and Ir, derived from measurements, the mean absolute error was 0.33 eV (29% of the mean size) in rev-vdW-DF2, 0.49 (43%) in r²SCAN+rVV10, 0.33 (29%) in optB88-vdW and 0.29 (25%) in RPBE. In rev-vdW-DF2, all of them were too strong. RPBE's error is mostly that of NH₃ and two alkanes, which it binds too weakly or not at all. In rev-vdW-DF2, 7 differences between them of over 0.2 eV (0.61 on average) were 25% off, and 100% had the right sign. So rev-vdW-DF2 missed our pass mark (0.2 eV and 25%, with differences under 50% off and 85% right in sign). Trends between faces are barely tested. No measured case had a halogen, a precursor or a large ligand, or was on Mo or a compound.", "Against the 7 densest layers seen in vacuum on Ru and Rh, the mean absolute error was 0.10 of a layer (17% of the mean size) in rev-vdW-DF2, 0.14 (23%) in r²SCAN+rVV10, 0.10 (17%) in optB88-vdW and 0.08 (14%) in RPBE. Ours end where one more molecule binds by under 30 kT, partly at assumed temperatures, and Cl's and Br's were 56% and 31% too dense in rev-vdW-DF2, though slow sticking may limit the measured ones. Against 2 measured falls of binding with coverage on Ru, the mean absolute error was 0.18 eV (41% of the mean size) in rev-vdW-DF2, 0.15 (34%) in r²SCAN+rVV10, 0.18 (40%) in optB88-vdW and 0.07 (16%) in RPBE. So rev-vdW-DF2 met our pass mark (20% in the layers, and 0.2 eV and 50% in the falls). No measured case was of a large ligand, or on Mo or a compound.", "For 42 random fragments and faces, a search twice as long from another seed differed by 0.010 eV a copy on average over 216 counts (4% of their mean change with coverage), and 0.24 at worst, where no atom of the slab had moved by over 0.8 Å. Where one had, it was 0.037 eV a copy on average over 69 counts (11% of their mean change with coverage), and 0.23 at worst.", "In 54 random cases with no spin in the narrower cells, VASP's r²SCAN+rVV10 gave the changes in a copy's mean energy with coverage within 0.011 eV of this program's on average (2.4% of their mean size), and 0.05 eV at worst."], "search": "At each count the learned potential PET-MAD began 64 to 96 relaxations, of ordered and random arrangements and of changes to the lowest. Another learned potential also ranked the lowest, with short anneals. DFT relaxed up to 4 of each count, and a lower one may exist.", "reaction": "PH3(g) → P* + 1.5 H2(g)", "how_to_read": "A further copy's energy is the mean for those added since the row before. Structures have z from the clean slab's highest atom. Only the last listed copy vibrates, with everything else still, and it needn't be a typical one.", "clean_face_in_rev-vdW-DF2": {"sides_Å": [[10.78, 0.0], [-5.39, 9.34]], "repeats_of_its_smallest_cell": 16, "work_function_eV": 5.43, "highest_atoms_Å": "Rh -0.01 0.00 -2.17; Rh -1.35 2.34 -2.17; Rh -2.70 4.67 -2.17; Rh -4.05 7.00 -2.17; Rh 2.69 0.00 -2.17; Rh 1.34 2.34 -2.17; Rh -0.01 4.67 -2.17; Rh -1.35 7.01 -2.17; Rh 5.38 0.00 -2.17; Rh 4.04 2.34 -2.17; Rh 2.69 4.67 -2.17; Rh 1.34 7.01 -2.17; Rh 8.08 0.00 -2.17; Rh 6.73 2.34 -2.17; Rh 5.38 4.67 -2.17; Rh 4.04 7.01 -2.17; Rh -0.01 1.56 0.00; Rh -1.35 3.89 0.00; Rh -2.70 6.23 0.00; Rh -4.05 8.56 0.00; Rh 2.69 1.56 0.00; Rh 1.34 3.89 0.00; Rh -0.01 6.23 0.00; Rh -1.36 8.56 0.00; Rh 5.38 1.56 0.00; Rh 4.04 3.89 0.00; Rh 2.69 6.23 0.00; Rh 1.34 8.56 0.00; Rh 8.08 1.56 0.00; Rh 6.73 3.89 0.00; Rh 5.38 6.23 0.00; Rh 4.03 8.56 0.00"}, "layers": [{"copies": 1, "per_nm²": 1.0, "each_further_copy_eV": {"rev-vdW-DF2": -2.26, "r²SCAN+rVV10": -2.42, "optB88-vdW": -2.18, "RPBE": -1.78, "range": "0.64 eV, 30% of their mean size (0.24 eV without RPBE)", "signs": "agree"}, "in_rev-vdW-DF2": {"copies_by_their_bonds": {"P to 3 Rh": 1}, "bonds_to_the_slab_Å": {"P–Rh": "2.25"}, "mean_bader_charge_e": 0.16, "work_function_eV": 5.41, "largest_move_of_a_slab_atom_Å": 0.11, "the_last_copy's_wavenumbers_cm-1": "231 233 354", "structure_Å": "P -2.70 4.67 1.63"}}, {"copies": 4, "per_nm²": 4.0, "each_further_copy_eV": {"rev-vdW-DF2": -2.22, "r²SCAN+rVV10": -2.36, "optB88-vdW": -2.14, "RPBE": -1.72, "range": "0.64 eV, 30% of their mean size (0.22 eV without RPBE)", "signs": "agree"}, "mean_of_all_copies_eV": {"rev-vdW-DF2": -2.23, "r²SCAN+rVV10": -2.37, "optB88-vdW": -2.15, "RPBE": -1.74}, "in_rev-vdW-DF2": {"copies_by_their_bonds": {"P to 3 Rh": 4}, "bonds_to_the_slab_Å": {"P–Rh": "2.25"}, "to_the_nearest_other_copy_Å": "4.67", "mean_bader_charge_e": 0.17, "work_function_eV": 5.36, "largest_move_of_a_slab_atom_Å": 0.1, "the_last_copy's_wavenumbers_cm-1": "228 228 362", "structure_Å": "P -0.02 4.68 1.66; P 4.02 2.34 1.66; P 8.07 0.01 1.66; P 6.72 7.01 1.66"}}, {"copies": 6, "per_nm²": 6.0, "each_further_copy_eV": {"rev-vdW-DF2": -2.05, "r²SCAN+rVV10": -2.15, "optB88-vdW": -1.97, "RPBE": -1.51, "range": "0.64 eV, 33% of their mean size (0.18 eV without RPBE)", "signs": "agree"}, "mean_of_all_copies_eV": {"rev-vdW-DF2": -2.17, "r²SCAN+rVV10": -2.3, "optB88-vdW": -2.09, "RPBE": -1.66}, "in_rev-vdW-DF2": {"copies_by_their_bonds": {"P to 3 Rh": 6}, "bonds_to_the_slab_Å": {"P–Rh": "2.23 to 2.31"}, "to_the_nearest_other_copy_Å": "3.42 to 3.44", "mean_bader_charge_e": 0.18, "work_function_eV": 5.28, "largest_move_of_a_slab_atom_Å": 0.2, "the_last_copy's_wavenumbers_cm-1": "219 245 369", "structure_Å": "P -1.49 10.04 1.75; P -0.01 3.27 1.75; P 0.01 -0.17 1.72; P 6.87 2.42 1.72; P 4.16 5.38 1.75; P 1.19 7.08 1.73"}}, {"copies": 8, "per_nm²": 7.9, "each_further_copy_eV": {"rev-vdW-DF2": -1.59, "r²SCAN+rVV10": -1.64, "optB88-vdW": -1.49, "RPBE": -1.03, "range": "0.61 eV, 42% of their mean size (0.15 eV without RPBE)", "signs": "agree"}, "mean_of_all_copies_eV": {"rev-vdW-DF2": -2.03, "r²SCAN+rVV10": -2.13, "optB88-vdW": -1.94, "RPBE": -1.5}, "in_rev-vdW-DF2": {"copies_by_their_bonds": {"P to 3 Rh": 8}, "bonds_to_the_slab_Å": {"P–Rh": "2.22 to 2.30"}, "to_the_nearest_other_copy_Å": "3.28", "mean_bader_charge_e": 0.18, "work_function_eV": 5.23, "largest_move_of_a_slab_atom_Å": 0.19, "the_last_copy's_wavenumbers_cm-1": "220 243 371", "structure_Å": "P 2.54 4.58 1.78; P 5.52 3.19 1.80; P 1.48 0.85 1.80; P 2.82 7.86 1.80; P -1.50 2.25 1.78; P -1.22 5.52 1.80; P -0.15 9.25 1.78; P -4.19 6.92 1.78"}}, {"copies": 10, "per_nm²": 9.9, "each_further_copy_eV": {"rev-vdW-DF2": -0.62, "r²SCAN+rVV10": -0.55, "optB88-vdW": -0.41, "RPBE": -0.07, "range": "0.55 eV, 133% of their mean size (0.21 eV without RPBE)", "signs": "agree"}, "mean_of_all_copies_eV": {"rev-vdW-DF2": -1.74, "r²SCAN+rVV10": -1.82, "optB88-vdW": -1.63, "RPBE": -1.22}, "in_rev-vdW-DF2": {"copies_by_their_bonds": {"P to 3 Rh": 10}, "bonds_to_the_slab_Å": {"P–Rh": "2.23 to 2.34"}, "to_the_nearest_other_copy_Å": "2.67 to 2.88", "contacts_of_bonding_length_between_copies": {"P–P": 7}, "mean_bader_charge_e": 0.16, "work_function_eV": 5.2, "largest_move_of_a_slab_atom_Å": 0.2, "the_last_copy's_wavenumbers_cm-1": "217 219 335", "structure_Å": "P 1.36 5.21 1.79; P 9.47 2.37 1.79; P 1.33 0.83 1.83; P 6.78 7.02 1.81; P -1.37 10.16 1.84; P 4.06 6.94 1.83; P 2.67 9.41 1.84; P 5.27 3.23 1.81; P -0.04 7.72 1.85; P 8.14 4.72 1.81"}}, {"copies": 12, "per_nm²": 11.9, "each_further_copy_eV": {"rev-vdW-DF2": -0.08, "r²SCAN+rVV10": 0.05, "optB88-vdW": 0.12, "RPBE": 0.5, "range": "0.58 eV, 309% of their mean size (0.20 eV without RPBE)", "signs": "differ"}, "mean_of_all_copies_eV": {"rev-vdW-DF2": -1.47, "r²SCAN+rVV10": -1.51, "optB88-vdW": -1.34, "RPBE": -0.93}, "in_rev-vdW-DF2": {"copies_by_their_bonds": {"P to 3 Rh": 12}, "bonds_to_the_slab_Å": {"P–Rh": "2.26 to 2.36"}, "to_the_nearest_other_copy_Å": "2.69 to 2.70", "contacts_of_bonding_length_between_copies": {"P–P": 12}, "mean_bader_charge_e": 0.14, "work_function_eV": 5.2, "largest_move_of_a_slab_atom_Å": 0.3, "the_last_copy's_wavenumbers_cm-1": "223 231 332", "structure_Å": "P 2.53 7.88 1.96; P 9.27 0.87 1.96; P -0.16 3.21 1.96; P 1.18 5.54 1.96; P 2.91 2.99 1.85; P 4.26 5.32 1.85; P 5.60 7.66 1.85; P 1.56 0.65 1.85; P 6.64 2.39 1.80; P -2.79 4.72 1.80; P -1.44 7.06 1.80; P 5.30 0.06 1.80"}}, {"copies": 14, "per_nm²": 13.9, "each_further_copy_eV": {"rev-vdW-DF2": -0.1, "r²SCAN+rVV10": -0.01, "optB88-vdW": -0.07, "RPBE": 0.34, "range": "0.44 eV, 338% of their mean size (0.09 eV without RPBE)", "signs": "differ, but only by RPBE's"}, "mean_of_all_copies_eV": {"rev-vdW-DF2": -1.27, "r²SCAN+rVV10": -1.29, "optB88-vdW": -1.16, "RPBE": -0.75}, "in_rev-vdW-DF2": {"copies_by_their_bonds": {"P to 3 Rh": 9, "P to 1 Rh": 3, "P to 2 Rh": 2}, "bonds_to_the_slab_Å": {"P–Rh": "2.27 to 2.97"}, "to_the_nearest_other_copy_Å": "2.22 to 2.88", "contacts_of_bonding_length_between_copies": {"P–P": 12}, "mean_bader_charge_e": 0.1, "work_function_eV": 5.08, "largest_move_of_a_slab_atom_Å": 0.24, "the_last_copy_is_bonded": "P to 3 Rh", "the_last_copy's_wavenumbers_cm-1": "209 247 302", "structure_Å": "P 2.04 3.01 2.12; P 9.37 1.60 2.05; P 1.26 0.76 1.94; P 6.59 7.08 1.83; P 4.19 0.70 1.82; P 3.82 8.71 2.38; P 6.97 -0.79 2.39; P 4.15 3.69 2.40; P -1.33 7.16 1.85; P 8.03 4.55 1.82; P 0.10 4.56 1.94; P 1.72 6.33 2.20; P 6.72 2.29 1.79; P 4.00 5.87 2.06"}}, {"copies": 16, "per_nm²": 15.9, "each_further_copy_eV": {"rev-vdW-DF2": 0.15, "r²SCAN+rVV10": 0.19, "optB88-vdW": 0.22, "RPBE": 0.51, "range": "0.36 eV, 135% of their mean size (0.07 eV without RPBE)", "signs": "agree"}, "mean_of_all_copies_eV": {"rev-vdW-DF2": -1.09, "r²SCAN+rVV10": -1.11, "optB88-vdW": -0.99, "RPBE": -0.59}, "in_rev-vdW-DF2": {"copies_by_their_bonds": {"P to 1 Rh": 8, "P to 3 Rh": 8}, "bonds_to_the_slab_Å": {"P–Rh": "2.29 to 2.70"}, "to_the_nearest_other_copy_Å": "2.25 to 2.42", "contacts_of_bonding_length_between_copies": {"P–P": 28}, "mean_bader_charge_e": 0.07, "work_function_eV": 4.85, "largest_move_of_a_slab_atom_Å": 0.27, "the_last_copy_is_bonded": "P to 3 Rh", "the_last_copy's_wavenumbers_cm-1": "200 236 292", "structure_Å": "P 3.85 4.06 2.44; P 9.24 -0.32 2.61; P 1.34 6.74 1.84; P 6.94 4.07 2.44; P 1.55 -0.32 2.60; P 6.93 -0.32 2.60; P 9.45 1.88 1.89; P -1.54 4.05 2.44; P -1.34 6.73 1.84; P 1.34 1.89 1.89; P 6.72 1.89 1.89; P 3.85 -0.32 2.61; P 4.06 1.88 1.89; P 1.55 4.06 2.44; P -4.05 6.74 1.84; P 4.05 6.73 1.84"}}, {"copies": 18, "per_nm²": 17.9, "mean_of_all_copies_eV": {"rev-vdW-DF2": -0.87, "r²SCAN+rVV10": -0.87, "optB88-vdW": -0.76, "RPBE": -0.41}, "in_rev-vdW-DF2": {"copies_by_their_bonds": {"P to 2 Rh": 6, "P to 3 Rh": 6, "P to 1 Rh": 4, "P to 4 Rh": 2}, "bonds_to_the_slab_Å": {"P–Rh": "2.27 to 2.92"}, "to_the_nearest_other_copy_Å": "2.21 to 2.36", "contacts_of_bonding_length_between_copies": {"P–P": 30}, "mean_bader_charge_e": 0.06, "work_function_eV": 4.93, "largest_move_of_a_slab_atom_Å": 1.28, "the_last_copy_is_bonded": "P to 1 Rh", "the_last_copy's_wavenumbers_cm-1": "210 243 302", "structure_Å": "P -1.16 1.63 2.24; P 2.08 0.37 2.49; P -2.58 7.63 1.93; P 1.22 2.75 2.01; P 2.81 7.63 1.93; P 6.90 6.24 3.15; P 7.47 0.37 2.49; P -0.69 4.30 2.29; P 4.23 1.63 2.24; P -0.69 7.40 3.21; P 6.61 2.75 2.01; P 2.55 4.68 1.81; P -2.84 4.68 1.81; P 5.33 -0.27 1.88; P 1.51 6.24 3.15; P 4.70 4.30 2.29; P -0.06 -0.27 1.88; P 4.70 7.40 3.21"}}, {"copies": 20, "per_nm²": 19.9, "mean_of_all_copies_eV": {"rev-vdW-DF2": -0.74, "r²SCAN+rVV10": -0.75, "optB88-vdW": -0.64, "RPBE": -0.29}, "in_rev-vdW-DF2": {"copies_by_their_bonds": {"P to 1 Rh": 8, "P to 3 Rh": 4, "P to 2 Rh": 4, "P to 4 Rh": 4}, "bonds_to_the_slab_Å": {"P–Rh": "2.28 to 2.92"}, "to_the_nearest_other_copy_Å": "2.24 to 2.29", "contacts_of_bonding_length_between_copies": {"P–P": 36}, "mean_bader_charge_e": 0.06, "work_function_eV": 4.89, "largest_move_of_a_slab_atom_Å": 1.38, "the_last_copy_is_bonded": "P to 3 Rh", "the_last_copy's_wavenumbers_cm-1": "273 295 318", "structure_Å": "P -0.16 0.07 1.88; P 1.94 2.89 2.45; P 7.29 2.91 3.11; P -0.73 4.99 2.65; P 7.33 0.30 3.23; P 1.97 0.32 2.66; P 2.70 7.95 1.90; P 4.60 7.57 3.11; P 2.90 4.81 1.79; P 5.39 3.28 1.89; P 1.41 6.24 2.71; P -2.90 7.65 1.81; P 4.11 1.57 2.71; P -3.91 6.23 3.24; P 4.63 4.98 3.22; P -0.75 7.56 2.45; P 5.59 0.14 1.79; P -0.21 2.97 1.81; P -1.22 1.56 3.24; P 7.92 4.74 1.88"}}], "denser_layers": "With 21 copies PET-MAD's relaxations left no such layer: a copy rose out of contact with the slab (20 starts); one of the slab's atoms left its site (12 starts). DFT didn't try that count. So the last row is where the search ended, and a real layer may saturate before or after it.", "unevenness": "In rev-vdW-DF2 these counts lie above patches of a thinner and a denser layer: 18 (0.55 eV a cell). Either the copies gather into islands, or the denser layer rebuilds the face, or the cell or the search missed a lower arrangement.", "whether_the_methods_agree_on_further_copies": {"margin_eV": 0.05, "on_each_member's_sign": {"agree": 6, "disagree": 2}, "on_each_pair's_order": {"agree": 25, "disagree": 0, "too_close_to_tell": 3}}, "doubts": ["Some of these results are doubtful; see the notes after them."], "notes_on_the_results": {"doubts": ["With 18, 20 in the cell, atoms of the slab move by up to 1.4 Å, which the listed structures don't show. So those energies include a lifting of atoms or a rebuilding of the face, which wasn't searched for itself. They can lie several eV a cell above the lowest, so no further copy's energy is listed between such a row and the next."]}, "run_times": ["a search for a fragment's layers with the learned potential PET-MAD (88 atoms): 3,416 s on 16 vCPUs (AMD EPYC).", "anneals by molecular dynamics, and relaxations with a learned potential, and not DFT, 10 runs (65 to 84 atoms): 91 to 183 s each on one shared H100.", "relaxations with a learned potential, and not DFT, 10 runs (65 to 84 atoms): 1 to 2 s each on one shared H100.", "rev-vdW-DF2 relaxation of a slab in our DFT code, 37 runs (64 to 84 atoms): 27 to 115 s each on 16 vCPUs (AMD EPYC, Intel Xeon).", "rev-vdW-DF2 single point on a slab in our DFT code, with a search for lower electronic states, 12 runs (64 to 84 atoms): 21 to 359 s each on 16 vCPUs (AMD EPYC, Intel Xeon).", "r²SCAN+rVV10 single point on a slab in our DFT code, with a search for lower electronic states, 11 runs (64 to 84 atoms): 103 to 148 s each on 16 vCPUs (AMD EPYC).", "optB88-vdW single point on a slab in our DFT code, with a search for lower electronic states, 11 runs (64 to 84 atoms): 30 to 44 s each on 16 vCPUs (AMD EPYC).", "RPBE single point on a slab in our DFT code, with a search for lower electronic states, 11 runs (64 to 84 atoms): 26 to 39 s each on 16 vCPUs (AMD EPYC).", "rev-vdW-DF2 force constants of an adsorbate by finite differences in our DFT code, 10 runs (65 to 84 atoms): 52 to 86 s each on 16 vCPUs (AMD EPYC)."]}